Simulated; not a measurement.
{"formula": "ScSnF5", "space_group": "C2/c", "property": "infrared spectrum", "method": {"name": "r²SCAN, from the harmonic vibrations at Γ and the Born charges", "program": "dft", "known_error": "In our tests of r²SCAN on 200 measured infrared and Raman lines of 41 crystals, half of the frequencies were within 1.6% and nine in ten within 7%, soft ones worst, but no intensity was compared with a measurement."}, "notes": ["By symmetry, the optical modes are 8Ag + 10Bg, seen in Raman spectra alone; and 10Au + 11Bu, seen in infrared spectra alone.", "Only a few kinds of bond are examined in naming a mode's motion, so it may also stretch others.", "The lines are at their harmonic, transverse frequencies, and a negative one is imaginary. Stability away from Γ wasn't calculated. Intensities are areas, averaged over directions and for a mole of the formula as it's written. A relative one has the largest as 100, and is null where symmetry forbids the line. Brackets give the direction of the field that is absorbed. Only the main shares of the kinetic energy are given.", "The values leave out spin–orbit coupling.", "The remaining notes are on the crystal's structure and ground state.", "The gap of a halide in r²SCAN is typically 25 to 35% too narrow, by our tests."], "caution": "Some of these results are doubtful; see the notes after them.", "values": {"infrared_active_lines": 21, "strongest_line_cm-1": null, "as_calculated_for_the_unstable_structure": {"strongest_line_cm-1": 432, "its_intensity_km_per_mol": 802, "total_intensity_km_per_mol": 3387, "highest_polar_longitudinal_frequency_cm-1": 614, "lines": [{"frequency_cm-1": -38, "symmetry": "Bg", "relative_intensity": null, "raman_active": true, "kinetic_energy": "F 96%"}, {"frequency_cm-1": 47, "symmetry": "Bu (⊥ b)", "relative_intensity": 2, "raman_active": false, "kinetic_energy": "F 46%, Sn 33%, Sc 22%"}, {"frequency_cm-1": 77, "symmetry": "Bg", "relative_intensity": null, "raman_active": true, "kinetic_energy": "Sn 81%, F 19%"}, {"frequency_cm-1": 91, "symmetry": "Bu (⊥ b)", "relative_intensity": 5, "raman_active": false, "kinetic_energy": "F 70%, Sn 24%"}, {"frequency_cm-1": 95, "symmetry": "Ag", "relative_intensity": null, "raman_active": true, "kinetic_energy": "Sn 67%, F 33%"}, {"frequency_cm-1": 96, "symmetry": "Au (∥ b)", "relative_intensity": 0, "raman_active": false, "kinetic_energy": "F 85%"}, {"frequency_cm-1": 101, "symmetry": "Bg", "relative_intensity": null, "raman_active": true, "kinetic_energy": "Sn 66%, F 34%"}, {"frequency_cm-1": 128, "symmetry": "Ag", "relative_intensity": null, "raman_active": true, "kinetic_energy": "F 99%"}, {"frequency_cm-1": 129, "symmetry": "Bg", "relative_intensity": null, "raman_active": true, "kinetic_energy": "F 91%"}, {"frequency_cm-1": 130, "symmetry": "Bu (⊥ b)", "relative_intensity": 22, "raman_active": false, "kinetic_energy": "F 71%, Sn 16%"}, {"frequency_cm-1": 136, "symmetry": "Au (∥ b)", "relative_intensity": 16, "raman_active": false, "kinetic_energy": "F 62%, Sn 27%"}, {"frequency_cm-1": 141, "symmetry": "Au (∥ b)", "relative_intensity": 0, "raman_active": false, "kinetic_energy": "F 90%"}, {"frequency_cm-1": 146, "symmetry": "Bu (⊥ b)", "relative_intensity": 4, "raman_active": false, "kinetic_energy": "F 81%"}, {"frequency_cm-1": 168, "symmetry": "Bu (⊥ b)", "relative_intensity": 42, "raman_active": false, "kinetic_energy": "F 69%, Sc 23%"}, {"frequency_cm-1": 171, "symmetry": "Ag", "relative_intensity": null, "raman_active": true, "kinetic_energy": "F 83%, Sn 17%"}, {"frequency_cm-1": 172, "symmetry": "Bu (⊥ b)", "relative_intensity": 12, "raman_active": false, "kinetic_energy": "F 76%, Sc 23%"}, {"frequency_cm-1": 190, "symmetry": "Bg", "relative_intensity": null, "raman_active": true, "kinetic_energy": "F 78%, Sn 22%"}, {"frequency_cm-1": 198, "symmetry": "Au (∥ b)", "relative_intensity": 0, "raman_active": false, "kinetic_energy": "F 79%"}, {"frequency_cm-1": 212, "symmetry": "Ag", "relative_intensity": null, "raman_active": true, "kinetic_energy": "F 89%"}, {"frequency_cm-1": 226, "symmetry": "Au (∥ b)", "relative_intensity": 0, "raman_active": false, "kinetic_energy": "F 89%"}, {"frequency_cm-1": 231, "symmetry": "Bg", "relative_intensity": null, "raman_active": true, "kinetic_energy": "F 93%"}, {"frequency_cm-1": 251, "symmetry": "Ag", "relative_intensity": null, "raman_active": true, "kinetic_energy": "F 99%"}, {"frequency_cm-1": 251, "symmetry": "Bu (⊥ b)", "relative_intensity": 11, "raman_active": false, "kinetic_energy": "F 68%, Sc 23%"}, {"frequency_cm-1": 272, "symmetry": "Bg", "relative_intensity": null, "raman_active": true, "kinetic_energy": "F 94%"}, {"frequency_cm-1": 278, "symmetry": "Au (∥ b)", "relative_intensity": 3, "raman_active": false, "kinetic_energy": "F 75%, Sc 24%"}, {"frequency_cm-1": 280, "symmetry": "Ag", "relative_intensity": null, "raman_active": true, "kinetic_energy": "F 100%"}, {"frequency_cm-1": 296, "symmetry": "Bu (⊥ b)", "relative_intensity": 13, "raman_active": false, "kinetic_energy": "F 52%, Sc 39%"}, {"frequency_cm-1": 324, "symmetry": "Au (∥ b)", "relative_intensity": 2, "raman_active": false, "kinetic_energy": "Sc 53%, F 32%, Sn 16%"}, {"frequency_cm-1": 373, "symmetry": "Bg", "relative_intensity": null, "raman_active": true, "kinetic_energy": "F 98%", "motion": "stretches Sc–F"}, {"frequency_cm-1": 386, "symmetry": "Bu (⊥ b)", "relative_intensity": 25, "raman_active": false, "kinetic_energy": "F 72%, Sc 28%", "motion": "stretches Sc–F"}, {"frequency_cm-1": 392, "symmetry": "Au (∥ b)", "relative_intensity": 80, "raman_active": false, "kinetic_energy": "Sc 52%, F 47%", "motion": "stretches Sc–F"}, {"frequency_cm-1": 392, "symmetry": "Ag", "relative_intensity": null, "raman_active": true, "kinetic_energy": "F 98%", "motion": "stretches Sc–F"}, {"frequency_cm-1": 401, "symmetry": "Bg", "relative_intensity": null, "raman_active": true, "kinetic_energy": "F 98%", "motion": "stretches Sc–F"}, {"frequency_cm-1": 432, "symmetry": "Bu (⊥ b)", "relative_intensity": 100, "raman_active": false, "kinetic_energy": "Sc 53%, F 45%", "motion": "stretches Sc–F"}, {"frequency_cm-1": 436, "symmetry": "Au (∥ b)", "relative_intensity": 15, "raman_active": false, "kinetic_energy": "Sc 57%, F 43%", "motion": "stretches Sc–F"}, {"frequency_cm-1": 444, "symmetry": "Bu (⊥ b)", "relative_intensity": 64, "raman_active": false, "kinetic_energy": "F 76%, Sc 23%", "motion": "stretches Sc–F"}, {"frequency_cm-1": 499, "symmetry": "Au (∥ b)", "relative_intensity": 6, "raman_active": false, "kinetic_energy": "F 60%, Sc 40%", "motion": "stretches Sc–F"}, {"frequency_cm-1": 518, "symmetry": "Ag", "relative_intensity": null, "raman_active": true, "kinetic_energy": "F 98%", "motion": "stretches Sc–F"}, {"frequency_cm-1": 569, "symmetry": "Bg", "relative_intensity": null, "raman_active": true, "kinetic_energy": "F 99%", "motion": "stretches Sc–F"}]}}, "structure": {"cell": {"a": 8.151, "b": 7.358, "c": 7.788, "beta": 105.13}, "sites": [["Sc", "4a", 0, 0, 0], ["Sn", "4e", 0, 0.5266, 0.25], ["F", "4e", 0, 0.0774, 0.25], ["F", "8f", 0.0662, 0.2558, 0.6008], ["F", "8f", 0.2442, 0.0683, 0.0531]], "relaxed_in": "r²SCAN", "starting_structure": "a calculated one from the Alexandria database"}, "ground_state": {"method": "r²SCAN", "program": "dft", "energy_above_hull_meV_per_atom": 35, "magnetic_order": "none"}, "notes_on_the_results": {"notes": ["No line or strength counts as a value, since the structure is unstable.", "The Born charges, as means over directions and each element's atoms, are 4.00 for Sc, 2.90 for Sn and −1.38 for F. A line's dipole needn't follow from the mean Born charges, since their principal values run from 2.23 to 3.71 for Sn and from −2.87 to −0.63 for F.", "An imaginary frequency means that in r²SCAN the crystal would distort along that vibration. Moving the atoms along the vibration at 38i cm⁻¹ would lower the space group to P-1.", "The remaining notes are on the crystal's structure and ground state.", "The crystal's relaxation moved far from the starting structure."]}, "run_times": {"this_property": ["r²SCAN DFPT Γ-point phonons, permittivity and Born charges with their ground state (14 atoms, 45 k-points, further k-points of its own for the field's response): 41 s on 16 vCPUs (AMD EPYC)."]}}